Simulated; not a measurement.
{"formula": "Sc3O", "space_group": "P6_322", "property": "relaxed structure and formation energy", "method": {"name": "r²SCAN", "program": "dft", "known_error": "On compounds other than oxides and halides in our tests, it missed measured formation enthalpies by 0.06 eV per atom and volumes by 1.6% on average. Its competing phases and elements may have used one too. Put on one zero, their energies agreed within 0.13 meV per atom in nine of ten, but about one magnetic run in fifty ended in another state."}, "notes": ["A learned potential took the relaxation's first steps, and DFT finished it. No distortion of lower symmetry was looked for, except any that an order of spins or orbitals brings, so the crystal may be unstable against one.", "The hull is built from a list of measured and predicted phases of these elements, in the same method. Most of those were relaxed by a learned potential and then loosely by DFT, which in a few left the potential's cell as it was.", "In our tests the cohesive energies of 22 transition metals missed by 0.4 eV per atom on average, and a compound carries its elements' errors in proportion.", "The states at the Fermi level are averaged over about 0.1 eV.", "The formation energy is relative to hcp Sc (ferromagnetic in r²SCAN, unlike the real metal; the moments lower it by about 40 meV per atom) and O₂ molecules.", "r²SCAN can give a metal moments that are too large, or that the real one lacks, and can choose the wrong order."], "values": {"formation_energy_eV_per_atom": -1.574, "energy_above_hull_meV_per_atom": 33, "cohesive_energy_eV_per_atom": 5.31, "band_gap_eV": 0.0, "states_at_fermi_level_per_eV_per_atom": 0.91, "unenhanced_sommerfeld_coefficient_mJ_per_K2_per_mol_of_atoms": 2.14, "density_g_per_cm3": 3.53, "volume_Å3_per_atom": 17.77, "magnetic_order": "antiferromagnetic", "kind_of_order_is_decided_in_this_method": true, "net_moment_μB_per_formula_unit": 0.0, "dimensions_of_bonding": 3, "is_polar": false, "nearest_neighbours_Å": {"Sc–O": 2.25}, "neighbours": {"Sc": "2 O at 2.25 Å (136° apart) and 12 Sc at 3.13 to 3.37 Å", "O": "6 Sc at 2.25 Å [OSc₆ octahedron]"}, "lowest_mixture_of_other_formulas": [{"formula": "Sc", "share_of_atoms": 0.583}, {"formula": "Sc2O3", "space_group": "Ia-3", "share_of_atoms": 0.417, "formation_energy_eV_per_atom": -3.857, "structure_is_from": "the Materials Project"}], "energy_above_that_mixture_meV_per_atom": 33}, "structure": {"cell": {"a": 5.584, "c": 5.264}, "sites": [["Sc", "6g", 0.3489, 0, 0], ["O", "2c", "1/3", "2/3", 0.25]], "relaxed_in": "r²SCAN", "before_relaxation": {"source": "a calculated one, made by putting other elements into a structure from the Materials Project or the Crystallography Open Database and relaxing it with the learned potential PET-OMat", "space_group": "P6_322", "cell": {"a": 5.65, "c": 5.227}, "sites": [["Sc", "6g", 0.3507, 0, 0], ["O", "2c", "1/3", "2/3", 0.25]]}}, "notes_on_the_results": {"notes": ["Another structure of this formula, one from Alexandria in space group P6_3/mcm, lies 1 meV per atom below the crystal, which counts as a tie, and its volume is about 3% larger."]}, "run_times": {"relaxation_and_ground_state": ["The learned potential PET-MAD, first guess at the structure, which DFT may not use (8 atoms): 13 s on 4 vCPUs (AMD EPYC).", "r²SCAN single point, 8 runs (8 atoms): from 8 s (7×7×7 k-mesh, light settings) to 39 s (810 k-points, spin-polarised) on 4 vCPUs (AMD EPYC), summing to 3.0 min.", "r²SCAN single point, 7 runs (spin-polarised, light settings): from 9 s (16 atoms, 196 k-points) to 70 s (32 atoms, 84 k-points) on 16 vCPUs (AMD EPYC), summing to 2.8 min.", "r²SCAN relaxation, 4 runs (spin-polarised): from 12 s (8 atoms, 7×7×7 k-mesh, 5 steps) to 48 s (16 atoms, 196 k-points, 4 steps) on 16 vCPUs (AMD EPYC), summing to 96 s.", "r²SCAN single point, 2 runs (8 atoms, 7×7×7 k-mesh, spin-polarised, light settings): 2.4 to 3.5 min each on 16 vCPUs (AMD EPYC).", "r²SCAN single point with band energies (16 atoms, 405 k-points, bands at 123 k-points, spin-polarised): 59 s on 16 vCPUs (AMD EPYC).", "Together these used 3.2 vCPU-hours."]}}